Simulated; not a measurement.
{"formula": "Yb2Te5O13", "space_group": "P-1", "property": "relaxed structure and formation energy", "method": {"name": "r²SCAN+rVV10", "program": "dft", "known_error": "On layered crystals in our tests, it missed measured formation enthalpies by 0.08 eV per atom and volumes by 1.9% on average. Its competing phases and elements may have used any of our builds. Put on one zero, their energies agreed within 0.13 meV per atom in nine of ten, but about one magnetic run in fifty ended in another state."}, "notes": ["A learned potential took the relaxation's first steps, and DFT finished it. No distortion of lower symmetry was looked for, except any that an order of spins or orbitals brings, so the crystal may be unstable against one.", "The values with spin–orbit coupling rest on a further run, with no atom moved and the spins started along c. All the others leave it out.", "The hull is built from a list of measured and predicted phases of these elements, in the same method. Most of those were relaxed by a learned potential and then loosely by DFT, which in a few left the potential's cell as it was.", "A label such as Yb1 counts that element's sites, in the structure's order.", "The formation energy is relative to fcc Yb, trigonal Te and O₂ molecules.", "Our list of phases has no other structure of this formula, so none was compared.", "r²SCAN binds trivalent Yb too weakly, by about 0.6 eV for each Yb atom beyond its usual error, and divalent YbCl₂ by 0.4, in our tests against measurement. It also puts Yb's filled 4f levels too high, which narrows the gap of a compound of divalent Yb or closes it.", "Beside the open 4f shell of trivalent Ce, Eu or Yb, the gap in r²SCAN+rVV10 usually opens at the 4f levels, and was 4 to 8 times too narrow in our tests on five oxides.", "r²SCAN+rVV10 can choose the wrong magnetic order, or give one to a crystal that really has none."], "caution": "Some of these results are doubtful; see the notes after them.", "structure": {"cell": {"a": 6.854, "b": 8.581, "c": 10.42, "alpha": 88.43, "beta": 86.63, "gamma": 74.73}, "sites": [["Yb", "2i", 0.0005, 0.2603, 0.2614], ["Yb", "2i", 0.4486, 0.4709, 0.3195], ["Te", "2i", 0.1271, 0.3494, 0.6047], ["Te", "2i", 0.1573, 0.804, 0.1348], ["Te", "2i", 0.2728, 0.396, 0.9811], ["Te", "2i", 0.2912, 0.8804, 0.4706], ["Te", "2i", 0.4362, 0.905, 0.8027], ["O", "2i", 0.0426, 0.3515, 0.0648], ["O", "2i", 0.0578, 0.8215, 0.5362], ["O", "2i", 0.0626, 0.2696, 0.7802], ["O", "2i", 0.0624, 0.0162, 0.1915], ["O", "2i", 0.1272, 0.4924, 0.3981], ["O", "2i", 0.2337, 0.4995, 0.6845], ["O", "2i", 0.3137, 0.7351, 0.7905], ["O", "2i", 0.3275, 0.2241, 0.2782], ["O", "2i", 0.3367, 0.7391, 0.2678], ["O", "2i", 0.3369, 0.5132, 0.1154], ["O", "2i", 0.3448, 0.9847, 0.6228], ["O", "2i", 0.4588, 0.1921, 0.0171], ["O", "2i", 0.4676, 0.6724, 0.4981]], "relaxed_in": "r²SCAN+rVV10", "before_relaxation": {"source": "a measured one from the Crystallography Open Database", "space_group": "P-1", "cell": {"a": 6.88, "b": 8.6, "c": 10.521, "alpha": 88.74, "beta": 86.71, "gamma": 74.88}, "sites": [["Yb", "2i", 0.0008, 0.2605, 0.2601], ["Yb", "2i", 0.4474, 0.4721, 0.3201], ["Te", "2i", 0.1232, 0.3491, 0.6098], ["Te", "2i", 0.1584, 0.8049, 0.1367], ["Te", "2i", 0.2755, 0.3926, 0.9848], ["Te", "2i", 0.2906, 0.8793, 0.4751], ["Te", "2i", 0.4379, 0.9048, 0.8014], ["O", "2i", 0.0457, 0.3492, 0.0654], ["O", "2i", 0.0579, 0.8224, 0.5394], ["O", "2i", 0.0638, 0.2649, 0.7798], ["O", "2i", 0.066, 0.0173, 0.1878], ["O", "2i", 0.1257, 0.4933, 0.3945], ["O", "2i", 0.234, 0.4973, 0.6871], ["O", "2i", 0.3126, 0.7374, 0.7876], ["O", "2i", 0.328, 0.2231, 0.2787], ["O", "2i", 0.3354, 0.7394, 0.2677], ["O", "2i", 0.3392, 0.5096, 0.1172], ["O", "2i", 0.3465, 0.9859, 0.6231], ["O", "2i", 0.4616, 0.1915, 0.0187], ["O", "2i", 0.4659, 0.6711, 0.5001]]}}, "values": {"formation_energy_eV_per_atom": -1.799, "energy_above_hull_meV_per_atom": 1, "cohesive_energy_eV_per_atom": 4.5, "band_gap_eV": 0.6, "gap_is_direct": true, "least_direct_gap_eV": 0.6, "density_g_per_cm3": 6.71, "volume_Å3_per_atom": 14.75, "magnetic_order": "antiferromagnetic", "kind_of_order_is_decided_in_this_method": false, "net_moment_μB_per_formula_unit": 0.0, "formation_energy_with_spin_orbit_eV_per_atom": -1.796, "band_gap_with_spin_orbit_eV": 0.52, "dimensions_of_bonding": 2, "is_polar": false, "nearest_neighbours_Å": {"Te–O": 1.86, "Yb–O": 2.16}, "neighbours": {"Yb1": "7 O (6 at 2.16 to 2.31 and 1 at 2.82 Å) [distorted YbO₇ pentagonal bipyramid]", "Yb2": "8 O at 2.25 to 2.61 Å", "Te1, Te2 and Te4": "4 O (3 at 1.86 to 2.00 and 1 at 2.43 to 2.48 Å) [TeO₃ trigonal pyramid]", "Te3": "3 O (2 at 1.88 and 1 at 1.92 Å) [TeO₃ trigonal pyramid]", "Te5": "4 O (2 at 1.87, 1 at 2.05 and 1 at 2.12 Å)", "O1, O2 and O4": "1 Te at 1.86 to 1.89 Å and 1 Yb at 2.16 to 2.25 Å", "O3, O11 and O12": "2 Te at 1.92 to 2.12 Å (128 to 137° apart)", "O5": "2 Te at 1.91 and 2.45 Å and 2 Yb at 2.27 and 2.82 Å", "O6 and O7": "1 Te at 1.87 Å and 2 Yb at 2.24 to 2.34 Å", "O8 and O13": "1 Te at 1.87 to 1.90 Å and 2 Yb (1 at 2.20 to 2.25 and 1 at 2.53 to 2.61 Å)", "O9 and O10": "2 Te (1 at 1.88 and 1 at 2.43 to 2.48 Å) and 1 Yb at 2.29 Å"}, "shortest_distances_of_other_pairs_Å": {"Yb–Yb": 3.76}, "lowest_mixture_of_other_formulas": [{"formula": "Yb2Te4O11", "space_group": "C2/c", "share_of_atoms": 0.85, "formation_energy_eV_per_atom": -1.919, "structure_is_from": "the Materials Project"}, {"formula": "TeO2", "space_group": "P4_32_12", "share_of_atoms": 0.15, "formation_energy_eV_per_atom": -1.121, "structure_is_from": "the Materials Project"}], "energy_above_that_mixture_meV_per_atom": 1}, "measured": ["Measured at an unlisted temperature: a = 6.880 Å, b = 8.600 Å, c = 10.521 Å, α = 88.74°, β = 86.71° and γ = 74.88° (Zeitschrift für Naturforschung B 60, 720, 2005; COD 7222558). The relaxed volume is 1.6% smaller. In the measured cell, the relaxed fractional coordinates put every atom within 0.06 Å of its measured place.", "Measured: volume 15.00 Å³/atom (diffraction)."], "notes_on_the_results": {"notes": ["One compound that might be among its lowest competing phases, Yb₃Te₄O₁₁ (structure by analogy, space group P-1, with 36 atoms in its primitive cell), went uncalculated, so the energy above the hull may be too low.", "The lowest orders that were compared lie within 1 meV per magnetic atom of each other, so in this method the crystal would order only below about 10 K, if at all, unless other pairs of spins couple more strongly.", "Through its 7 O, Yb1 shares edges with 2 Yb and 1 Te, and corners with 6 Te. Through its 8 O, Yb2 shares edges with 3 Yb and 3 Te, and corners with 5 Te. Through its 3 to 4 O, each Te shares edges with 0 to 1 Yb and 0 to 1 Te, and corners with 1 to 4 Yb and 1 to 3 Te (Te–O–Te 118 to 137°).", "The strongest bonds, judged by their lengths, form layers, and the shortest contact between those is Te–O at 2.68 Å.", "The relaxed crystal is itself among the listed phases, one from the Materials Project, and the Materials Project or the COD lists a sample in its space group.", "The magnetic order is undecided, since the lowest states are too close to rank with confidence.", "The band gap is direct, at a point near k = (0.38, −0.09, 0.16). The conduction bands are as low at the zone-boundary point k = (0.5, 0.5, 0.5), to within 0.01 eV. Here k is in the reciprocal axes of the conventional cell.", "Spin–orbit coupling changes the gap by at most a third, and on average narrows the direct gaps by under a third of the least one, so the bands are taken not to be inverted by it. Its band edges weren't searched for again with spin–orbit coupling, so its gap with that may be too wide."]}, "run_times": {"relaxation_and_ground_state": ["The learned potential PET-MAD, first guess at the structure, which DFT may not use (40 atoms): 28 s on 4 vCPUs (AMD EPYC).", "r²SCAN+rVV10 single point, 41 runs: from 16 s (40 atoms, 36 k-points, light settings) to 2.5 min (40 atoms, 96 k-points, spin-polarised) on 16 vCPUs (AMD EPYC), summing to 39 min.", "r²SCAN+rVV10 relaxation, 4 runs (40 atoms, spin-polarised): from 76 s (72 k-points, 2 steps) to 2.6 min (32 k-points, 12 steps) on 16 vCPUs (AMD EPYC), summing to 7.1 min.", "r²SCAN+rVV10 single point with band energies, 3 runs (40 atoms, spin-polarised): from 71 s (24 k-points, bands at 15 k-points) to 4.7 min (72 k-points, bands at 155 k-points) on 16 vCPUs (AMD EPYC), summing to 8.3 min.", "r²SCAN+rVV10+SOC single point with band energies (40 atoms, 24 k-points, bands at 15 k-points): 3.9 min on 16 vCPUs (AMD EPYC).", "Together these used 16 vCPU-hours."]}}